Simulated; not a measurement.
{"formula": "NH4AuWSe4", "space_group": "I-4", "property": "spin–orbit splittings at the band edges", "method": {"name": "r²SCAN with spin–orbit coupling", "program": "dft", "known_error": "In our tests on 11 semiconductors with no atom heavier than tellurium, r²SCAN's split-off energies were typically 5% under the measured ones (in Carrier and Wei, arXiv:cond-mat/0403409), while its gaps are usually too narrow, and its spin splittings have had only one test against measurement (Sakano et al., arXiv:1205.3005)."}, "notes": ["The bands, and so the gap, were made self-consistent with spin–orbit coupling, with no atom moved.", "Coordinates of k are in the reciprocal axes of the conventional cell.", "The remaining notes are on the crystal's structure and ground state.", "The gap in r²SCAN+rVV10 is typically 20 to 30% too narrow, by our tests."], "values": {"r²SCAN_gap_without_the_coupling_eV": 1.2, "r²SCAN_gap_with_the_coupling_eV": 1.17, "valence_top_at": "near k = (0.26, 0.45, 0.51)", "conduction_bottom_at": "near k = (0.04, 0.96, 0.02)", "valence_spin_splitting_meV": 23, "conduction_spin_splitting_meV": 15, "conduction_spin_splitting_coefficient_α_eV_Å": 0.17}, "structure": {"cell": {"a": 8.268, "c": 5.78}, "sites": [["N", "2a", 0, 0, 0], ["H", "8g", 0.0427, 0.0931, 0.8992], ["Au", "2c", 0, 0.5, 0.25], ["W", "2d", 0, 0.5, 0.75], ["Se", "8g", 0.1229, 0.708, 0.5346]], "relaxed_in": "r²SCAN+rVV10", "starting_structure": "a calculated one from the Open Quantum Materials Database"}, "ground_state": {"method": "r²SCAN+rVV10", "program": "dft", "energy_above_hull_meV_per_atom": 45, "magnetic_order": "none"}, "notes_on_the_results": {"notes": ["Without the coupling, neither edge is a threefold level that lies clear of the other bands, so no split-off energy is given.", "Spins at the valence edge: the band's two branches lie 23 meV apart. The edge is a valley away from the k-points at which time reversal makes them meet, so it has no linear coefficient. Of such points the band comes nearest to the edge at the zone-boundary point k = (0.5, 0, 0.5), 37 meV lower, near which its branches part by 2αk, with α of 0.16 eV Å roughly along [1 1 3], 0.10 roughly along [0 2 −1], and 0.05 at right angles to both.", "Spins at the conduction edge: the band's two branches lie 15 meV apart. The edge lies 0.048 Å⁻¹ from the zone-boundary point k = (1, 0, 0), where time reversal makes them meet, and 3.5 meV lower than the band there. Near that point they part by 2αk, with a linear coefficient α of 0.17 eV Å across [0 0 1] and next to nothing along it. The spins turn the opposite way to k as k goes round the point, in Dresselhaus's pattern. Their component along any one axis makes up at most 50% of their squared length, with each direction of k weighted by its splitting squared. Rashba's pattern makes up 0% of the spins' squared length, with the same weights."]}, "run_times": {"this_property": ["r²SCAN single point, 2 runs (11 atoms): 10 s (45 k-points) and 18 s (256 k-points) on 4 vCPUs (Intel Xeon).", "r²SCAN single point with band energies, 2 runs (11 atoms, 45 k-points): 18 s (bands at 34 k-points) and 19 s (bands at 42 k-points) on 4 vCPUs (Intel Xeon).", "r²SCAN+SOC single point with band energies (11 atoms, 45 k-points, with a search for the band edges over many further k-points): 39 s on 16 vCPUs (Intel Xeon).", "Together these used 15 vCPU-minutes."]}}